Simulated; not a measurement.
{"material": "amorphous Si₁O₁.₄₅N₀.₃₆ on 3C-SiC", "family": "amorphous insulators on silicon, germanium and other cubic channels", "design": {"channel": "3C-SiC", "host": "Si", "guest": "Si", "share": 0.4, "nitrogen": 0.2}, "what": "one periodic stack of amorphous Si₁O₁.₄₅N₀.₃₆ and 3C-SiC(001), with two interfaces", "formula": "C60N16O64Si104", "method": "A stack is periodic, with two abrupt interfaces on 3C-SiC(001), and has no native oxide, interlayer, hydrogen or fixed charge. Both of the channel's faces end in Si. The insulator has just enough extra anions to take the electrons of the faces' cut bonds. The insulator was melted and quenched between the faces by the learned potential PET-MAD, with every mass set to 25 u, under restraints that keep the channel whole, its back bonds free of anions, the anions apart and the film unpolarised. Then r²SCAN relaxed it for up to about eight steps at one k-point, with the channel's inner planes held, and lined up the two sides by the potentials at their atoms. The insulator's edges are medians over 6 cells of the glass alone, which PET-MAD quenched and r²SCAN relaxed. They are from PBE0 with 1/ε∞ of exact exchange, in one snapshot of PET-MAD's zero-point and 300 K vibrations. The channel's edges are HSE06's at r²SCAN's lattice, with the valence edge raised as spin–orbit coupling raises r²SCAN's. The code is our DFT code, but for the channel's lattice and spin–orbit shift and the glass's ε∞, which are VASP's.", "check_against_measurements": {"summary": "This method failed its check, against internal photoemission from one group on 12 channels and photoemission from seven groups on silicon. Between channels, a change in the insulator's conduction edge over the channel's valence edge was 0.68 eV off (root mean square), where 0.5 was allowed and predicting no change gives 0.70. A change of insulator was 0.69 eV off for electrons, against 0.64, and 0.87 for holes, against 0.92. Without silica, both were about twice as far off as predicting no change. Against internal photoemission, the conduction edges of insulators other than silica lay 0.5 eV too low on silicon, on average, and 0.5 eV too high on germanium. Barriers for holes were 0.7 eV too high on average, and Al₂O₃'s and HfO₂'s on silicon 0.9 to 2.3 eV too high. Nine of the alloy channels weren't compared, SiGe among them. The channel's gap, which the barrier for electrons subtracts, is unchecked, as are the density, the permittivity and the bonds.", "properties": {}}, "caveats": ["The potential feels no long-range field, and it sets where the ions near the interface end up, and so the interface's dipole. Melting eight pairs again in r²SCAN moved their mean barriers by up to 0.7 eV, and the standard errors leave that out.", "A stack has a gap if r²SCAN gives it over 0.3 eV at its one k-point. The others are averaged in, and the mean is unsound if they are the majority.", "By our own rule, a cell is partly crystallised if its cations' strongest Bragg peak is over half a perfect crystal's. Glassy ones have 0.15 to 0.4 of it, and some lie between.", "The hybrid's gaps of these glasses can miss those of real films by about 2 eV either way. Silica's is 9.9 eV against a measured 8.9 (Afanas'ev and Stesmans, 2000)."], "against_photoemission": "This very pair wasn't compared. In the check's SiO₂ on 3C-SiC, the insulator's conduction edge over the channel's valence edge is within 0.1 eV of one group's measured value, and the barrier for holes is 1.09 eV above what follows from that group's gap of the insulator. Nitrogen moves the valence edge, and this design may miss by another amount.", "this_stack": {"electron_barrier_ev": 4.186, "hole_barrier_ev": 0.986, "r2scan_gap_at_one_k_point_ev": 1.147}, "mean_of_all_stacks": {"electron_barrier_ev": 3.567, "hole_barrier_ev": 1.606, "percent_with_a_gap": 80.0}, "partly_crystallised": false, "strongest_bragg_peak_of_the_cations": 0.264, "mean_atom_of_the_channel_faces": {"bonds_to_insulator_anions": 2.0, "bonds_to_insulator_cations": 0.0, "bonds_along_the_face": 0.0, "share_with_under_four_bonds": 0.0}, "largest_force_left_ev_angstrom": 0.078, "quench_ps": 13.8, "structure_from_learned_potential": {"lattice_angstrom": [[8.708, 4.354, 0.0], [-4.354, 8.708, 0.0], [0.0, 0.0, 30.685]], "sites_fractional": [["Si", 0.9947, 0.9973, 0.4234], ["Si", 0.2862, 0.0931, 0.4231], ["Si", 0.1638, 0.3968, 0.4293], ["Si", 0.5321, 0.5159, 0.4316], ["Si", 0.4024, 0.7995, 0.4237], ["Si", 0.7023, 0.8974, 0.4232], ["Si", 0.6019, 0.1971, 0.4231], ["Si", 0.8842, 0.294, 0.4216], ["Si", 0.8191, 0.6043, 0.4216], ["Si", 0.1052, 0.7004, 0.4226], ["C", 0.2463, 0.2537, 0.3939], ["C", 0.349, 0.9496, 0.3897], ["C", 0.4558, 0.6465, 0.3919], ["C", 0.5462, 0.354, 0.3942], ["C", 0.6482, 0.0485, 0.3893], ["C", 0.755, 0.7509, 0.3885], ["C", 0.8503, 0.4486, 0.3879], ["C", 0.9449, 0.1465, 0.3888], ["C", 0.0507, 0.85, 0.3892], ["C", 0.1486, 0.5453, 0.3902], ["Si", 0.0974, 0.1999, 0.3546], ["Si", 0.199, 0.8994, 0.3537], ["Si", 0.3023, 0.596, 0.3558], ["Si", 0.3972, 0.3039, 0.3566], ["Si", 0.4986, 0.9998, 0.3538], ["Si", 0.6021, 0.6994, 0.3544], ["Si", 0.698, 0.4009, 0.3543], ["Si", 0.798, 0.0983, 0.3533], ["Si", 0.9019, 0.8008, 0.3533], ["Si", 0.0005, 0.4989, 0.3533], ["C", 0.15, 0.05, 0.3193], ["C", 0.45, 0.15, 0.3193], ["C", 0.35, 0.45, 0.3193], ["C", 0.65, 0.55, 0.3193], ["C", 0.55, 0.85, 0.3193], ["C", 0.85, 0.95, 0.3193], ["C", 0.75, 0.25, 0.3193], ["C", 0.05, 0.35, 0.3193], ["C", 0.95, 0.65, 0.3193], ["C", 0.25, 0.75, 0.3193], ["Si", 0.0, 0.0, 0.2838], ["Si", 0.3, 0.1, 0.2838], ["Si", 0.2, 0.4, 0.2838], ["Si", 0.5, 0.5, 0.2838], ["Si", 0.4, 0.8, 0.2838], ["Si", 0.7, 0.9, 0.2838], ["Si", 0.6, 0.2, 0.2838], ["Si", 0.9, 0.3, 0.2838], ["Si", 0.8, 0.6, 0.2838], ["Si", 0.1, 0.7, 0.2838], ["C", 0.25, 0.25, 0.2483], ["C", 0.35, 0.95, 0.2483], ["C", 0.45, 0.65, 0.2483], ["C", 0.55, 0.35, 0.2483], ["C", 0.65, 0.05, 0.2483], ["C", 0.75, 0.75, 0.2483], ["C", 0.85, 0.45, 0.2483], ["C", 0.95, 0.15, 0.2483], ["C", 0.05, 0.85, 0.2483], ["C", 0.15, 0.55, 0.2483], ["Si", 0.1, 0.2, 0.2128], ["Si", 0.2, 0.9, 0.2128], ["Si", 0.3, 0.6, 0.2128], ["Si", 0.4, 0.3, 0.2128], ["Si", 0.5, 1.0, 0.2128], ["Si", 0.6, 0.7, 0.2128], ["Si", 0.7, 0.4, 0.2128], ["Si", 0.8, 0.1, 0.2128], ["Si", 0.9, 0.8, 0.2128], ["Si", 1.0, 0.5, 0.2128], ["C", 0.15, 0.05, 0.1774], ["C", 0.45, 0.15, 0.1774], ["C", 0.35, 0.45, 0.1774], ["C", 0.65, 0.55, 0.1774], ["C", 0.55, 0.85, 0.1774], ["C", 0.85, 0.95, 0.1774], ["C", 0.75, 0.25, 0.1774], ["C", 0.05, 0.35, 0.1774], ["C", 0.95, 0.65, 0.1774], ["C", 0.25, 0.75, 0.1774], ["Si", 0.0, 0.0, 0.1419], ["Si", 0.3, 0.1, 0.1419], ["Si", 0.2, 0.4, 0.1419], ["Si", 0.5, 0.5, 0.1419], ["Si", 0.4, 0.8, 0.1419], ["Si", 0.7, 0.9, 0.1419], ["Si", 0.6, 0.2, 0.1419], ["Si", 0.9, 0.3, 0.1419], ["Si", 0.8, 0.6, 0.1419], ["Si", 0.1, 0.7, 0.1419], ["C", 0.25, 0.25, 0.1064], ["C", 0.35, 0.95, 0.1064], ["C", 0.45, 0.65, 0.1064], ["C", 0.55, 0.35, 0.1064], ["C", 0.65, 0.05, 0.1064], ["C", 0.75, 0.75, 0.1064], ["C", 0.85, 0.45, 0.1064], ["C", 0.95, 0.15, 0.1064], ["C", 0.05, 0.85, 0.1064], ["C", 0.15, 0.55, 0.1064], ["Si", 0.1035, 0.1968, 0.0696], ["Si", 0.2009, 0.8984, 0.0721], ["Si", 0.2998, 0.5985, 0.0718], ["Si", 0.3962, 0.2982, 0.0698], ["Si", 0.497, 0.0016, 0.0716], ["Si", 0.6017, 0.7008, 0.0713], ["Si", 0.7032, 0.404, 0.0694], ["Si", 0.8017, 0.1041, 0.0711], ["Si", 0.8966, 0.8019, 0.0706], ["Si", 0.9957, 0.5005, 0.0692], ["C", 0.1516, 0.0398, 0.0338], ["C", 0.443, 0.1481, 0.0326], ["C", 0.3481, 0.4495, 0.0346], ["C", 0.6514, 0.554, 0.0324], ["C", 0.5495, 0.8522, 0.0382], ["C", 0.8509, 0.9554, 0.036], ["C", 0.7538, 0.2549, 0.0332], ["C", 0.0532, 0.3473, 0.0333], ["C", 0.9396, 0.6531, 0.0325], ["C", 0.2513, 0.7496, 0.0379], ["Si", 0.0012, 0.9884, 0.9978], ["Si", 0.3043, 0.0592, 0.9964], ["Si", 0.1931, 0.4268, 0.9988], ["Si", 0.4989, 0.4977, 0.0003], ["Si", 0.4072, 0.7834, 0.0035], ["Si", 0.6896, 0.928, 0.004], ["Si", 0.5962, 0.209, 0.0007], ["Si", 0.9131, 0.2805, 0.9969], ["Si", 0.7785, 0.6349, 0.9918], ["Si", 0.0978, 0.7116, 0.0035], ["O", 0.3549, 0.2581, 0.8895], ["Si", 0.1609, 0.2428, 0.7799], ["Si", 0.3697, 0.1666, 0.8459], ["O", 0.9389, 0.0048, 0.7534], ["Si", 0.9586, 0.5483, 0.6277], ["O", 0.7728, 0.7015, 0.7167], ["O", 0.0186, 0.3367, 0.4493], ["O", 0.2951, 0.9028, 0.5891], ["O", 0.3643, 0.9252, 0.5064], ["O", 0.8942, 0.3965, 0.872], ["O", 0.7316, 0.1643, 0.7754], ["O", 0.5346, 0.2884, 0.5934], ["O", 0.6039, 0.5464, 0.6018], ["O", 0.6348, 0.3484, 0.8244], ["N", 0.8903, 0.8402, 0.8913], ["N", 0.8932, 0.6986, 0.6156], ["Si", 0.6735, 0.1848, 0.8248], ["N", 0.2794, 0.6668, 0.5372], ["Si", 0.5244, 0.6883, 0.6129], ["O", 0.5262, 0.7928, 0.7409], ["O", 0.5467, 0.3524, 0.9747], ["O", 0.2235, 0.4512, 0.4745], ["O", 0.5537, 0.8482, 0.4469], ["Si", 0.8894, 0.1652, 0.7597], ["Si", 0.1603, 0.6807, 0.7381], ["O", 0.4535, 0.1277, 0.4529], ["N", 0.0348, 0.9596, 0.5835], ["Si", 0.2608, 0.5708, 0.5868], ["Si", 0.3608, 0.8183, 0.5494], ["O", 0.6366, 0.0071, 0.6114], ["N", 0.2718, 0.1711, 0.6064], ["Si", 0.4837, 0.2859, 0.6998], ["O", 0.1959, 0.5787, 0.6977], ["O", 0.7008, 0.3879, 0.6646], ["Si", 0.0964, 0.9545, 0.7581], ["O", 0.1504, 0.5757, 0.9793], ["Si", 0.4564, 0.0636, 0.5064], ["O", 0.7743, 0.4796, 0.762], ["Si", 0.7415, 0.7695, 0.9189], ["O", 0.0809, 0.216, 0.8887], ["Si", 0.6461, 0.7986, 0.7031], ["N", 0.8082, 0.1294, 0.86], ["O", 0.7125, 0.9461, 0.6921], ["O", 0.5756, 0.75, 0.6582], ["Si", 0.8562, 0.3192, 0.6639], ["N", 0.3201, 0.4279, 0.5594], ["Si", 0.1114, 0.4351, 0.7007], ["O", 0.1323, 0.3178, 0.6647], ["Si", 0.2498, 0.8768, 0.8415], ["O", 0.6449, 0.0668, 0.9754], ["O", 0.9081, 0.3894, 0.9572], ["Si", 0.621, 0.4422, 0.7804], ["O", 0.6858, 0.5582, 0.4494], ["O", 0.0089, 0.6319, 0.7572], ["O", 0.1837, 0.0951, 0.7556], ["O", 0.3684, 0.9171, 0.9749], ["Si", 0.042, 0.7756, 0.9115], ["O", 0.743, 0.2455, 0.4488], ["N", 0.7665, 0.5935, 0.933], ["O", 0.9607, 0.652, 0.4479], ["Si", 0.8702, 0.5781, 0.7317], ["Si", 0.9002, 0.4942, 0.9152], ["O", 0.2921, 0.663, 0.7697], ["Si", 0.2177, 0.2354, 0.9185], ["O", 0.7957, 0.871, 0.5549], ["O", 0.954, 0.1322, 0.9733], ["O", 0.2727, 0.0348, 0.8549], ["O", 0.5774, 0.163, 0.6814], ["Si", 0.5551, 0.9176, 0.8426], ["N", 0.9446, 0.4914, 0.6867], ["Si", 0.9491, 0.2433, 0.8569], ["O", 0.1177, 0.5486, 0.6098], ["Si", 0.9225, 0.8391, 0.5884], ["O", 0.8483, 0.9481, 0.448], ["O", 0.1511, 0.3731, 0.7477], ["N", 0.5279, 0.7939, 0.5674], ["O", 0.8991, 0.2528, 0.7151], ["O", 0.463, 0.5136, 0.4797], ["Si", 0.2331, 0.1853, 0.6611], ["O", 0.8233, 0.161, 0.6449], ["O", 0.2533, 0.7474, 0.446], ["O", 0.1412, 0.8386, 0.723], ["Si", 0.5804, 0.4064, 0.6286], ["O", 0.5308, 0.3574, 0.7447], ["Si", 0.4465, 0.7137, 0.7807], ["O", 0.1618, 0.0338, 0.6607], ["O", 0.5404, 0.582, 0.7934], ["O", 0.3646, 0.645, 0.6202], ["N", 0.9978, 0.2315, 0.8024], ["O", 0.7081, 0.9108, 0.8169], ["Si", 0.1781, 0.0092, 0.6068], ["O", 0.1313, 0.8772, 0.8042], ["O", 0.4504, 0.643, 0.9754], ["O", 0.338, 0.207, 0.7012], ["Si", 0.3266, 0.5156, 0.511], ["O", 0.298, 0.2623, 0.8089], ["N", 0.6352, 0.8815, 0.8914], ["Si", 0.3756, 0.2687, 0.5753], ["O", 0.1425, 0.0471, 0.4484], ["O", 0.6064, 0.0299, 0.5243], ["Si", 0.645, 0.9256, 0.5658], ["O", 0.4515, 0.4051, 0.6631], ["O", 0.3848, 0.192, 0.5279], ["Si", 0.6908, 0.0702, 0.6573], ["O", 0.239, 0.1081, 0.9506], ["N", 0.0526, 0.8398, 0.9661], ["O", 0.9048, 0.3929, 0.6157], ["N", 0.5265, 0.0956, 0.8363], ["O", 0.1811, 0.8037, 0.8836], ["N", 0.7326, 0.7966, 0.973], ["Si", 0.7873, 0.9515, 0.8643], ["O", 0.2167, 0.3614, 0.9514], ["O", 0.0231, 0.6073, 0.9078], ["N", 0.4161, 0.8246, 0.8243]]}, "structure_after_r2scan": {"lattice_angstrom": [[8.708, 4.354, 0.0], [-4.354, 8.708, 0.0], [0.0, 0.0, 30.685]], "sites_fractional": [["Si", 0.9946, 0.9972, 0.4238], ["Si", 0.2849, 0.0927, 0.4234], ["Si", 0.1647, 0.397, 0.43], ["Si", 0.5324, 0.5152, 0.4319], ["Si", 0.4031, 0.7995, 0.4245], ["Si", 0.7033, 0.8976, 0.4235], ["Si", 0.6038, 0.1973, 0.4237], ["Si", 0.8853, 0.2942, 0.4223], ["Si", 0.8189, 0.6043, 0.4224], ["Si", 0.1053, 0.7, 0.4233], ["C", 0.2467, 0.2538, 0.3943], ["C", 0.3498, 0.95, 0.3901], ["C", 0.4561, 0.6466, 0.3923], ["C", 0.547, 0.3536, 0.3943], ["C", 0.6491, 0.0488, 0.3895], ["C", 0.7554, 0.7508, 0.3888], ["C", 0.8508, 0.4489, 0.3883], ["C", 0.9454, 0.1465, 0.3891], ["C", 0.0512, 0.8498, 0.3895], ["C", 0.1489, 0.5453, 0.3906], ["Si", 0.0975, 0.2, 0.3551], ["Si", 0.1995, 0.8993, 0.3542], ["Si", 0.3025, 0.5963, 0.3562], ["Si", 0.3979, 0.3036, 0.3569], ["Si", 0.4994, 0.0001, 0.3543], ["Si", 0.6024, 0.6995, 0.3549], ["Si", 0.6985, 0.4012, 0.3548], ["Si", 0.7986, 0.0985, 0.3536], ["Si", 0.9022, 0.8009, 0.3538], ["Si", 0.0008, 0.4989, 0.3538], ["C", 0.15, 0.05, 0.3193], ["C", 0.45, 0.15, 0.3193], ["C", 0.35, 0.45, 0.3193], ["C", 0.65, 0.55, 0.3193], ["C", 0.55, 0.85, 0.3193], ["C", 0.85, 0.95, 0.3193], ["C", 0.75, 0.25, 0.3193], ["C", 0.05, 0.35, 0.3193], ["C", 0.95, 0.65, 0.3193], ["C", 0.25, 0.75, 0.3193], ["Si", 0.0, 0.0, 0.2838], ["Si", 0.3, 0.1, 0.2838], ["Si", 0.2, 0.4, 0.2838], ["Si", 0.5, 0.5, 0.2838], ["Si", 0.4, 0.8, 0.2838], ["Si", 0.7, 0.9, 0.2838], ["Si", 0.6, 0.2, 0.2838], ["Si", 0.9, 0.3, 0.2838], ["Si", 0.8, 0.6, 0.2838], ["Si", 0.1, 0.7, 0.2838], ["C", 0.25, 0.25, 0.2483], ["C", 0.35, 0.95, 0.2483], ["C", 0.45, 0.65, 0.2483], ["C", 0.55, 0.35, 0.2483], ["C", 0.65, 0.05, 0.2483], ["C", 0.75, 0.75, 0.2483], ["C", 0.85, 0.45, 0.2483], ["C", 0.95, 0.15, 0.2483], ["C", 0.05, 0.85, 0.2483], ["C", 0.15, 0.55, 0.2483], ["Si", 0.1, 0.2, 0.2128], ["Si", 0.2, 0.9, 0.2128], ["Si", 0.3, 0.6, 0.2128], ["Si", 0.4, 0.3, 0.2128], ["Si", 0.5, 1.0, 0.2128], ["Si", 0.6, 0.7, 0.2128], ["Si", 0.7, 0.4, 0.2128], ["Si", 0.8, 0.1, 0.2128], ["Si", 0.9, 0.8, 0.2128], ["Si", 1.0, 0.5, 0.2128], ["C", 0.15, 0.05, 0.1774], ["C", 0.45, 0.15, 0.1774], ["C", 0.35, 0.45, 0.1774], ["C", 0.65, 0.55, 0.1774], ["C", 0.55, 0.85, 0.1774], ["C", 0.85, 0.95, 0.1774], ["C", 0.75, 0.25, 0.1774], ["C", 0.05, 0.35, 0.1774], ["C", 0.95, 0.65, 0.1774], ["C", 0.25, 0.75, 0.1774], ["Si", 0.0, 0.0, 0.1419], ["Si", 0.3, 0.1, 0.1419], ["Si", 0.2, 0.4, 0.1419], ["Si", 0.5, 0.5, 0.1419], ["Si", 0.4, 0.8, 0.1419], ["Si", 0.7, 0.9, 0.1419], ["Si", 0.6, 0.2, 0.1419], ["Si", 0.9, 0.3, 0.1419], ["Si", 0.8, 0.6, 0.1419], ["Si", 0.1, 0.7, 0.1419], ["C", 0.25, 0.25, 0.1064], ["C", 0.35, 0.95, 0.1064], ["C", 0.45, 0.65, 0.1064], ["C", 0.55, 0.35, 0.1064], ["C", 0.65, 0.05, 0.1064], ["C", 0.75, 0.75, 0.1064], ["C", 0.85, 0.45, 0.1064], ["C", 0.95, 0.15, 0.1064], ["C", 0.05, 0.85, 0.1064], ["C", 0.15, 0.55, 0.1064], ["Si", 0.1033, 0.197, 0.0696], ["Si", 0.2011, 0.8987, 0.0721], ["Si", 0.2994, 0.5986, 0.0717], ["Si", 0.3965, 0.2984, 0.0699], ["Si", 0.497, 0.0015, 0.0715], ["Si", 0.6021, 0.701, 0.0712], ["Si", 0.7033, 0.4038, 0.0693], ["Si", 0.8021, 0.1039, 0.0709], ["Si", 0.8963, 0.8017, 0.0705], ["Si", 0.9962, 0.5006, 0.0691], ["C", 0.1519, 0.0406, 0.0345], ["C", 0.4432, 0.1485, 0.0333], ["C", 0.3483, 0.4493, 0.0351], ["C", 0.6522, 0.5541, 0.0329], ["C", 0.5499, 0.8522, 0.0386], ["C", 0.8514, 0.9553, 0.0365], ["C", 0.7543, 0.2549, 0.0337], ["C", 0.0536, 0.3475, 0.0338], ["C", 0.9399, 0.6533, 0.0329], ["C", 0.2513, 0.75, 0.0384], ["Si", 0.0023, 0.9892, 0.9984], ["Si", 0.3041, 0.061, 0.9973], ["Si", 0.1941, 0.4254, 0.9993], ["Si", 0.4993, 0.4981, 0.0011], ["Si", 0.4068, 0.7847, 0.0042], ["Si", 0.6906, 0.9269, 0.0045], ["Si", 0.5967, 0.2087, 0.0015], ["Si", 0.9131, 0.2819, 0.9977], ["Si", 0.7797, 0.6341, 0.9921], ["Si", 0.0981, 0.7116, 0.0039], ["O", 0.3612, 0.257, 0.8908], ["Si", 0.1658, 0.2447, 0.7804], ["Si", 0.3748, 0.1665, 0.8466], ["O", 0.9448, 0.0044, 0.7546], ["Si", 0.9638, 0.5483, 0.6281], ["O", 0.7759, 0.7001, 0.717], ["O", 0.0194, 0.3367, 0.4498], ["O", 0.2981, 0.9028, 0.5895], ["O", 0.3677, 0.9257, 0.5067], ["O", 0.899, 0.3964, 0.873], ["O", 0.7375, 0.1633, 0.7759], ["O", 0.5396, 0.2884, 0.5938], ["O", 0.6098, 0.5465, 0.6025], ["O", 0.6405, 0.3496, 0.8247], ["N", 0.8935, 0.8421, 0.8926], ["N", 0.8972, 0.6982, 0.6167], ["Si", 0.6785, 0.186, 0.8248], ["N", 0.2833, 0.6666, 0.5378], ["Si", 0.5285, 0.6875, 0.6132], ["O", 0.5317, 0.7944, 0.7415], ["O", 0.5476, 0.3525, 0.9762], ["O", 0.2233, 0.4508, 0.4755], ["O", 0.5551, 0.8485, 0.4472], ["Si", 0.8951, 0.1649, 0.7599], ["Si", 0.1655, 0.6815, 0.7381], ["O", 0.4587, 0.1287, 0.4537], ["N", 0.0364, 0.9608, 0.5857], ["Si", 0.2651, 0.5706, 0.5871], ["Si", 0.3639, 0.819, 0.5498], ["O", 0.6438, 0.0054, 0.6115], ["N", 0.2786, 0.1709, 0.6074], ["Si", 0.4903, 0.2848, 0.6999], ["O", 0.201, 0.5795, 0.6979], ["O", 0.7064, 0.3871, 0.6653], ["Si", 0.1026, 0.9556, 0.7588], ["O", 0.1504, 0.5745, 0.9809], ["Si", 0.4611, 0.0632, 0.5066], ["O", 0.7812, 0.4804, 0.763], ["Si", 0.7441, 0.771, 0.9194], ["O", 0.0853, 0.2168, 0.8891], ["Si", 0.6504, 0.7983, 0.7032], ["N", 0.8131, 0.13, 0.8605], ["O", 0.7181, 0.9453, 0.6925], ["O", 0.578, 0.7487, 0.6588], ["Si", 0.8621, 0.3186, 0.6644], ["N", 0.3242, 0.4272, 0.5598], ["Si", 0.1172, 0.4356, 0.7013], ["O", 0.1379, 0.3168, 0.6658], ["Si", 0.2554, 0.8767, 0.8423], ["O", 0.6452, 0.0663, 0.9769], ["O", 0.9073, 0.3919, 0.9583], ["Si", 0.627, 0.4428, 0.7803], ["O", 0.6855, 0.5587, 0.4499], ["O", 0.0138, 0.6343, 0.7575], ["O", 0.1895, 0.0966, 0.7567], ["O", 0.3678, 0.9188, 0.9763], ["Si", 0.0452, 0.777, 0.912], ["O", 0.7445, 0.2456, 0.4493], ["N", 0.7683, 0.5946, 0.9334], ["O", 0.9608, 0.652, 0.4484], ["Si", 0.8756, 0.5786, 0.7319], ["Si", 0.9018, 0.495, 0.9156], ["O", 0.296, 0.6638, 0.7703], ["Si", 0.222, 0.2364, 0.9186], ["O", 0.8003, 0.8676, 0.5552], ["O", 0.9544, 0.1335, 0.9748], ["O", 0.2802, 0.0335, 0.857], ["O", 0.5833, 0.1613, 0.6816], ["Si", 0.5592, 0.9182, 0.8427], ["N", 0.9502, 0.4909, 0.6875], ["Si", 0.9537, 0.2438, 0.8569], ["O", 0.1229, 0.5479, 0.6106], ["Si", 0.9276, 0.8373, 0.5889], ["O", 0.8487, 0.9483, 0.4483], ["O", 0.1584, 0.3755, 0.7484], ["N", 0.5311, 0.7941, 0.5679], ["O", 0.9059, 0.2529, 0.7157], ["O", 0.4637, 0.5102, 0.4799], ["Si", 0.2394, 0.185, 0.6617], ["O", 0.8296, 0.1603, 0.646], ["O", 0.2534, 0.7473, 0.4466], ["O", 0.1492, 0.8404, 0.7239], ["Si", 0.5867, 0.4061, 0.629], ["O", 0.538, 0.3555, 0.745], ["Si", 0.4511, 0.7136, 0.7807], ["O", 0.167, 0.0344, 0.6615], ["O", 0.5448, 0.5817, 0.7935], ["O", 0.369, 0.6433, 0.6207], ["N", 0.0026, 0.2328, 0.8028], ["O", 0.7127, 0.9095, 0.8174], ["Si", 0.182, 0.0094, 0.6077], ["O", 0.1356, 0.8803, 0.8056], ["O", 0.4508, 0.6438, 0.977], ["O", 0.3445, 0.2065, 0.7019], ["Si", 0.3284, 0.5146, 0.5114], ["O", 0.3006, 0.2635, 0.8106], ["N", 0.6388, 0.8826, 0.8919], ["Si", 0.3808, 0.2685, 0.5757], ["O", 0.1424, 0.0464, 0.4488], ["O", 0.6105, 0.0283, 0.5246], ["Si", 0.6502, 0.9239, 0.5658], ["O", 0.4582, 0.405, 0.6636], ["O", 0.3898, 0.1908, 0.5286], ["Si", 0.6973, 0.0687, 0.6574], ["O", 0.2394, 0.1109, 0.9518], ["N", 0.0539, 0.8409, 0.9671], ["O", 0.9106, 0.3924, 0.6166], ["N", 0.5316, 0.0964, 0.8367], ["O", 0.1855, 0.8035, 0.8846], ["N", 0.7336, 0.7958, 0.9736], ["Si", 0.7917, 0.952, 0.8643], ["O", 0.2191, 0.3623, 0.9518], ["O", 0.0248, 0.6086, 0.9093], ["N", 0.4208, 0.8235, 0.8249]]}, "definitions": "The barrier for holes is the channel's valence edge less the insulator's, and that for electrons is the insulator's conduction edge less the channel's. By our own rule, the glass's valence edge passes over one filled level for every 20 anions, which in oxides usually puts it 0.2 to 0.7 eV under the highest, and with nitrogen can put it further. Its conduction edge passes over up to as many empty levels that are spread over fewer than ten atoms.", "run_times": ["r²SCAN and HSE06 on the channel's crystal in our DFT code (8 atoms): 9 s on 16 vCPUs (AMD EPYC).", "melt, quench and vibrations of the glass with PET-MAD, 6 runs (121 atoms): 1,526 to 1,768 s each on 4 vCPUs (Intel Xeon).", "r²SCAN relaxation of the glass in our DFT code, 6 runs (121 atoms): 119 to 493 s each on 16 vCPUs (AMD EPYC, Intel Xeon).", "levels of the glass in our DFT code, once with HSE06 and twice with dielectric-dependent PBE0, 6 runs (121 atoms): 172 to 542 s each on 16 vCPUs (AMD EPYC, Intel Xeon).", "melt and quench of the insulator on the channel with PET-MAD, 10 runs (244 atoms): 633 to 1,886 s each on 16 vCPUs (AMD EPYC, Intel Xeon).", "r²SCAN relaxation of the stack in our DFT code, 10 runs (244 atoms): 61 to 197 s each on 16 vCPUs (AMD EPYC, Intel Xeon)."]}